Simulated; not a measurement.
{"formula": "Zr5Si2Bi", "space_group": "I4/mcm", "property": "Bader charges", "method": {"name": "r²SCAN, with Bader's analysis of the density", "program": "our DFT code", "known_error": "In our tests on over 100 crystals, our DFT code's and VASP's mean charges of an element differed by 0.01 e in the median, and by about 0.3 e at most, in perchlorates, where our DFT code's match a calculation with all the electrons."}, "notes": ["Sites are numbered by element in the order of the structure's list, and are given only where an element's atoms differ by 0.05 e or more.", "A Bader charge is not an oxidation state: in a salt it's usually smaller, and in an alloy it also counts how the atoms share the space.", "Our own script averages the atoms' charges, and gives any maximum of the density on a bond between two like atoms of a non-metal or metalloid to those atoms.", "Electrons between the atoms, as in an electride, count as an atom's unless the density has a maximum there.", "The values leave out spin–orbit coupling."], "values": {"mean_charges_e": {"Zr": 1.08, "Si": -1.83, "Bi": -1.73}, "charges_of_unlike_sites_e": {"Zr1": 0.97, "Zr2": 1.1}, "mean_basin_volumes_Å3": {"Zr": 17.6, "Si": 22.5, "Bi": 32.4}}, "structure": {"cell": {"a": 7.107, "c": 13.085}, "sites": [["Zr", "4c", 0, 0, 0], ["Zr", "16l", 0.1653, 0.6653, 0.1377], ["Si", "8h", 0.3714, 0.8714, 0], ["Bi", "4a", 0, 0, 0.25]], "relaxed_in": "r²SCAN", "starting_structure": "a calculated one from the Alexandria database"}, "ground_state": {"method": "r²SCAN", "program": "our DFT code", "energy_above_hull_meV_per_atom": 0, "magnetic_order": "none"}, "run_times": {"this_property": ["Our DFT code, r²SCAN single point with Bader charges (16 atoms, 245 k-points): 39 s on 4 vCPUs (AMD EPYC)."]}}